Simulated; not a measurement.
{"formula": "AgInHfS4", "space_group": "Imma", "property": "Seebeck coefficient against doping and temperature", "of": {"carriers": "holes"}, "method": {"name": "Boltzmann equation at a constant relaxation time, on HSE06's bands with spin–orbit coupling, as our own script fitted them to its levels and r²SCAN's", "program": "The DFT code and BoltzTraP2 26.3.1", "known_error": "In our tests on 16 doped crystals with gaps under 1 eV in r²SCAN, it missed 66 measured coefficients by 20 μV/K in the median, and nine in ten by under 70."}, "notes": ["BoltzTraP2 interpolated the bands from 265 k-points that symmetry leaves distinct, and misses further points near the edges by about 3 meV.", "Each mass is that of one parabolic band with as many holes and the same conductivity or Seebeck coefficient.", "The values without an axis are for grains of all orientations side by side.", "While one sign of carrier conducts, the coefficient depends on how the relaxation time changes with energy, and not on its length. The second set of values has scattering in proportion to the density of states, which in doped crystals missed measurements by more, nearly always falling short, and sometimes had the wrong sign.", "Doping only moves the Fermi level in the static crystal's bands, which is crude at 10²¹ per cm³. Phonon drag and polarons are left out, and whether the crystal can be so doped or so heated isn't calculated.", "The remaining notes are on the crystal's structure and ground state.", "r²SCAN puts Cu's and Ag's filled d levels too high, so such a compound's gap is typically 0.6 to 1.1 eV too narrow, and can close."], "caution": "Some of these results are doubtful; see the notes after them.", "values": {"net_doping_per_cm3": [1e+18, 1e+19, 1e+20, 1e+21], "seebeck_coefficient_microvolt_per_K": {"300 K": [536, 347, 206, 97], "600 K": [708, 511, 320, 149], "900 K": [766, 568, 372, 183]}, "seebeck_coefficient_with_scattering_by_density_of_states_microvolt_per_K": {"300 K": [399, 207, 58, 45], "600 K": [557, 360, 179, 76], "900 K": [649, 454, 262, 114]}, "seebeck_coefficient_by_axis_microvolt_per_K": {"a": {"300 K": [512, 323, 190, 101], "600 K": [699, 502, 314, 147], "900 K": [760, 562, 366, 177]}, "b": {"300 K": [628, 434, 260, 103], "600 K": [740, 542, 345, 156], "900 K": [782, 584, 386, 191]}, "c": {"300 K": [550, 358, 199, 81], "600 K": [699, 501, 310, 146], "900 K": [765, 567, 371, 188]}}, "conductivity_over_relaxation_time_1e18_per_ohm_m_s": {"300 K": [0.034, 0.33, 2.8, 24], "600 K": [0.024, 0.24, 2.3, 21], "900 K": [0.02, 0.2, 2.0, 18]}, "conductivity_over_relaxation_time_by_axis_1e18_per_ohm_m_s": {"a": {"300 K": [0.065, 0.62, 4.7, 38], "600 K": [0.04, 0.4, 3.8, 33], "900 K": [0.032, 0.32, 3.1, 28]}, "b": {"300 K": [0.014, 0.14, 1.6, 18], "600 K": [0.016, 0.16, 1.6, 16], "900 K": [0.015, 0.15, 1.5, 14]}, "c": {"300 K": [0.024, 0.23, 2.1, 15], "600 K": [0.016, 0.16, 1.6, 13], "900 K": [0.013, 0.13, 1.3, 11]}}, "undoped_seebeck_coefficient_microvolt_per_K": {"900 K": -386}, "undoped_seebeck_coefficient_with_scattering_by_density_of_states_microvolt_per_K": {"900 K": -836}, "undoped_seebeck_coefficient_by_axis_microvolt_per_K": {"a": {"900 K": -52}, "b": {"900 K": -542}, "c": {"900 K": -575}}, "undoped_conductivity_over_relaxation_time_1e18_per_ohm_m_s": {"900 K": 0.00044}, "undoped_conductivity_over_relaxation_time_by_axis_1e18_per_ohm_m_s": {"a": {"900 K": 0.00045}, "b": {"900 K": 0.00045}, "c": {"900 K": 0.00042}}, "undoped_carriers_of_each_sign_per_cm3": {"900 K": 6000000000000000.0}, "fermi_level_below_the_valence_band_top_eV": {"300 K": [-0.08, -0.02, 0.05, 0.16], "600 K": [-0.26, -0.14, -0.02, 0.13], "900 K": [-0.47, -0.29, -0.11, 0.09]}, "conductivity_mass_in_electron_masses": {"300 K": [0.82, 0.85, 1.0, 1.2], "600 K": [1.2, 1.2, 1.2, 1.4], "900 K": [1.4, 1.4, 1.4, 1.6]}, "seebeck_mass_in_electron_masses": {"300 K": [1.4, 1.5, 2.2, 3.5], "600 K": [2.6, 2.7, 2.8, 3.0], "900 K": [2.8, 2.8, 2.8, 2.8]}, "highest_power_factor_over_relaxation_time_1e10_W_per_m_K2_s": {"300 K": 23, "600 K": 46, "900 K": 60}, "doping_at_that_power_factor_per_cm3": {"300 K": 7e+20, "600 K": 9e+20, "900 K": 1e+21}, "seebeck_coefficient_at_that_power_factor_microvolt_per_K": {"300 K": 114, "600 K": 160, "900 K": 183}, "gap_of_these_bands_eV": 1.55}, "structure": {"cell": {"a": 7.488, "b": 7.605, "c": 11.055}, "sites": [["Ag", "4e", 0, 0.25, 0.6219], ["In", "4a", 0, 0, 0], ["Hf", "4c", 0.25, 0.25, 0.25], ["S", "8h", 0, 0.0212, 0.2471], ["S", "8i", 0.2347, 0.25, 0.0169]], "relaxed_in": "r²SCAN", "starting_structure": "a calculated one from the Alexandria database"}, "ground_state": {"method": "r²SCAN", "program": "dft", "energy_above_hull_meV_per_atom": 17, "magnetic_order": "none"}, "notes_on_the_results": {"notes": ["The bands are r²SCAN's, corrected by a fit to HSE06's own levels at 36 k-points. Near the edges the fit misses a point that is left out of it by about 4 meV, on average.", "The bands have a gap of 1.55 eV, against a gap of 0.99 eV in r²SCAN with spin–orbit coupling.", "Within 0.3 eV of their top, the valence bands have maxima at Γ (one valley), at Γ (one valley, 0.08 eV lower), at the zone-boundary point k = (0, 0, 1) (one valley, 0.14 eV lower), at Γ (one valley, 0.17 eV lower) and further off at other points. Here k is in the reciprocal axes of the conventional cell. Valleys with a barrier of under 15 meV between them count as one.", "The undoped values hang on the gap, and the coefficient above all on the assumption that electrons and holes have the same relaxation time. At 900 K they hold only for a perfect crystal, since a real one's defects can outnumber so few carriers. At 900 K the coefficient can be tens of μV/K off, since the sums count no state over 18 kT from the Fermi level. At 300 and 600 K the gap is too wide for the sums to give them.", "The highest power factor is sought among the dopings of 10¹⁷ to 10²¹ per cm³ that give the coefficient the carriers' own sign, and leave the Fermi level within 0.5 eV of the gap. At 900 K it is still rising at one of those limits."]}, "run_times": {"this_property": ["r²SCAN+SOC single point with band energies, 8 runs (14 atoms, 72 k-points): from 19 s (bands at 6 k-points) to 55 s (bands at 63 k-points) on 16 vCPUs (Intel Xeon), summing to 4.9 min.", "Gaussian-process model of a hybrid's correction to the bands, 3 runs: 1 to 2 s each on 4 vCPUs (AMD EPYC), summing to 5 s.", "HSE06+SOC single point with band energies, 3 runs (14 atoms, 16 k-points, light settings): from 78 s (bands at 9 k-points) to 2.1 min (bands at 12 k-points) on 32 vCPUs (Intel Xeon), summing to 5.3 min.", "BoltzTraP2, band interpolation and Boltzmann transport (14 atoms, 10 bands, 265 irreducible k-points): 3 s on 4 vCPUs (AMD EPYC).", "BoltzTraP2, band interpolation and search for valleys (14 atoms, 10 bands, 265 irreducible k-points): 2 s on 4 vCPUs (AMD EPYC).", "Together these used 4.2 vCPU-hours."]}}